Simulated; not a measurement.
{"formula": "CrNi6Au", "space_group": "P4/mmm", "property": "relaxed structure and formation energy", "method": {"name": "r²SCAN", "program": "dft", "known_error": "On magnetic metals in our tests, it missed measured formation enthalpies by 0.08 eV per atom and volumes by 2% on average. Its competing phases and elements may have used any of our builds. Put on one zero, their energies agreed within 0.13 meV per atom in nine of ten, but about one magnetic run in fifty ended in another state."}, "notes": ["A learned potential took the relaxation's first steps, and DFT finished it. No distortion of lower symmetry was looked for, except any that an order of spins or orbitals brings, so the crystal may be unstable against one.", "The values with spin–orbit coupling rest on a further run, with no atom moved and the spins started along c. All the others leave it out.", "The hull is built from a list of measured and predicted phases of these elements, in the same method. Most of those were relaxed by a learned potential and then loosely by DFT, which in a few left the potential's cell as it was.", "In our tests the cohesive energies of 22 transition metals missed by 0.4 eV per atom on average, and a compound carries its elements' errors in proportion.", "The states at the Fermi level are averaged over about 0.1 eV.", "A label such as Ni1 counts that element's sites, in the structure's order.", "The formation energy is relative to antiferromagnetic bcc Cr, ferromagnetic fcc Ni and fcc Au.", "Our list of phases has no other structure of this formula, so none was compared.", "r²SCAN puts the magnetic metals Cr, Fe and Co too low in energy beside many of their compounds, so one that has been made can seem unstable, most of all where that element is among its competing phases. In our tests, the formation energies of CoSb, Co₂P, Zr₂Co, HfCo₂, FeGe, FeSi and Cr₃Si lay about 0.1 to 0.2 eV per atom above measured ones, but those of Pt's alloys with Cr or Fe (CrPt₃, FePt, FePt₃ and Fe₃Pt) lay about as far below.", "r²SCAN can give a metal moments that are too large, or that the real one lacks, and can choose the wrong order."], "structure": {"cell": {"a": 3.59, "c": 7.225}, "sites": [["Cr", "1a", 0, 0, 0], ["Ni", "1c", 0.5, 0.5, 0], ["Ni", "1d", 0.5, 0.5, 0.5], ["Ni", "4i", 0, 0.5, 0.2373], ["Au", "1b", 0, 0, 0.5]], "relaxed_in": "r²SCAN", "before_relaxation": {"source": "a guess, made by putting other elements into a known structure and scaling its cell", "space_group": "P4/mmm", "cell": {"a": 3.613, "c": 7.178}, "sites": [["Cr", "1a", 0, 0, 0], ["Ni", "1c", 0.5, 0.5, 0], ["Ni", "1d", 0.5, 0.5, 0.5], ["Ni", "4i", 0, 0.5, 0.2456], ["Au", "1b", 0, 0, 0.5]]}}, "values": {"formation_energy_eV_per_atom": 0.071, "energy_above_hull_meV_per_atom": 108, "cohesive_energy_eV_per_atom": 4.28, "band_gap_eV": 0.0, "states_at_fermi_level_per_eV_per_atom": 0.92, "unenhanced_sommerfeld_coefficient_mJ_per_K2_per_mol_of_atoms": 2.16, "density_g_per_cm3": 10.72, "volume_Å3_per_atom": 11.64, "magnetic_order": "ferrimagnetic", "kind_of_order_is_decided_in_this_method": true, "net_moment_μB_per_formula_unit": 2.53, "formation_energy_with_spin_orbit_eV_per_atom": 0.061, "band_gap_with_spin_orbit_eV": 0.0, "states_at_fermi_level_with_spin_orbit_per_eV_per_atom": 0.93, "dimensions_of_bonding": 3, "is_polar": false, "nearest_neighbours_Å": {"Cr–Ni": 2.48, "Ni–Ni": 2.48, "Ni–Au": 2.54}, "neighbours": {"Cr": "12 Ni (8 at 2.48 and 4 at 2.54 Å) [cuboctahedron]", "Ni1": "8 Ni at 2.48 Å and 4 Cr at 2.54 Å [cuboctahedron]", "Ni2": "4 Au at 2.54 Å and 8 Ni at 2.61 Å [cuboctahedron]", "Ni3": "2 Cr at 2.48 Å, 8 Ni (2 at 2.48, 4 at 2.54 and 2 at 2.61 Å) and 2 Au at 2.61 Å [cuboctahedron]", "Au": "12 Ni (4 at 2.54 and 8 at 2.61 Å) [cuboctahedron]"}, "shortest_distances_of_other_pairs_Å": {"Cr–Cr": 3.59, "Au–Au": 3.59, "Cr–Au": 3.61}, "lowest_mixture_of_other_formulas": [{"formula": "Ni", "share_of_atoms": 0.75}, {"formula": "CrAu", "space_group": "P4/mmm", "share_of_atoms": 0.25, "formation_energy_eV_per_atom": -0.147, "structure_is_by_analogy": true}], "energy_above_that_mixture_meV_per_atom": 108}, "run_times": {"relaxation_and_ground_state": ["The learned potential PET-OMat, first guess at the structure, which DFT may not use (8 atoms): 12 s on 4 vCPUs (AMD EPYC).", "r²SCAN single point, 12 runs: from 10 s (8 atoms, 384 k-points, light settings) to 44 s (16 atoms, 192 k-points, spin-polarised, light settings) on 4 vCPUs (AMD EPYC), summing to 4.7 min.", "r²SCAN single point, 3 runs (16 atoms, spin-polarised): from 13 s (250 k-points, light settings) to 20 s (490 k-points) on 16 vCPUs (AMD EPYC), summing to 52 s.", "r²SCAN relaxation, 2 runs (spin-polarised): 15 s (8 atoms, 432 k-points, 6 steps) and 19 s (16 atoms, 216 k-points, 4 steps) on 16 vCPUs (AMD EPYC).", "r²SCAN single point with band energies (16 atoms, 490 k-points, bands at 138 k-points, spin-polarised): 47 s on 16 vCPUs (AMD EPYC).", "r²SCAN single point with density of states (16 atoms, 108 k-points, 864-point k-mesh for the density of states, spin-polarised): 17 s on 16 vCPUs (AMD EPYC).", "r²SCAN+SOC single point with density of states (16 atoms, 108 k-points, 864-point k-mesh for the density of states): 67 s on 16 vCPUs (AMD EPYC).", "Together these used 77 vCPU-minutes."]}}